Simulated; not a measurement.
{"formula": "CoTeI", "space_group": "Pmmn", "property": "Bader charges", "method": {"name": "r²SCAN+rVV10, with Bader's analysis of the density", "program": "our DFT code", "known_error": "In our tests on over 100 crystals, our DFT code's and VASP's mean charges of an element differed by 0.01 e in the median, and by about 0.3 e at most, in perchlorates, where our DFT code's match a calculation with all the electrons."}, "notes": ["A Bader charge is not an oxidation state: in a salt it's usually smaller, and in an alloy it also counts how the atoms share the space.", "Our own script averages the atoms' charges, and gives any maximum of the density on a bond between two like atoms of a non-metal or metalloid to those atoms.", "Electrons between the atoms, as in an electride, count as an atom's unless the density has a maximum there.", "The values leave out spin–orbit coupling.", "The remaining notes are on the crystal's structure and ground state.", "Without a U, r²SCAN+rVV10 can turn an insulating oxide or halide with moments into a metal.", "r²SCAN+rVV10 can give a metal moments that are too large, or that the real one lacks, and can choose the wrong order."], "caution": "The crystal's structure or ground state is in some doubt; see the notes after the results.", "structure": {"origin_choice": 2, "cell": {"a": 3.763, "b": 5.117, "c": 8.176}, "sites": [["Co", "2a", 0.25, 0.25, 0.1377], ["Te", "2b", 0.25, 0.75, 0.0696], ["I", "2b", 0.25, 0.75, 0.6456]], "relaxed_in": "r²SCAN+rVV10", "starting_structure": "a calculated one, made by putting other elements into a structure from the Materials Project or the Crystallography Open Database and relaxing it with the learned potential PET-OMat"}, "values": {"mean_charges_e": {"Co": 0.3, "Te": -0.02, "I": -0.28}, "mean_basin_volumes_Å3": {"Co": 12.1, "Te": 27.6, "I": 39.0}}, "ground_state": {"method": "r²SCAN+rVV10", "program": "our DFT code", "energy_above_hull_meV_per_atom": 81, "magnetic_order": "antiferromagnetic", "kind_of_order_is_decided_in_this_method": false}, "notes_on_the_results": {"notes": ["The remaining notes are on the crystal's structure and ground state.", "The magnetic order is undecided, since the lowest states are too close to rank with confidence.", "In its magnetic order, a distortion shifts atoms by up to 0.01 Å, which is averaged out in the structure that is given."]}, "run_times": {"this_property": ["Our DFT code, r²SCAN+rVV10 single point with Bader charges (12 atoms, 280 k-points, spin-polarised): 93 s on 16 vCPUs (Intel Xeon)."]}}